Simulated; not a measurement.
{"formula": "ZnV2O(PO4)2", "space_group": "Pnma", "property": "electric field gradients and quadrupole couplings", "method": {"name": "r²SCAN+U (U = 1 eV on V)", "program": "dft", "known_error": "In our tests on 74 crystals, none a known magnet or with a U, 83 quadrupole couplings lay typically 10% from the measured ones, but small ones can be far off, and in four salts with nearly degenerate d orbitals Fe's Mössbauer splittings were mostly 1.6 to 3 times too large."}, "notes": ["The gradients are for atoms at rest. Vzz is the tensor's principal value of largest size. A coupling is the size of eQVzz/h, for the isotope's tabulated quadrupole moment Q (Stone, IAEA, INDC(NDS)-0833, 2021). A site's number counts its element's sites in the structure's order.", "The gradients are those of the magnetic state, whose order, uneven filling of the orbitals or slight distortion can give a site a gradient or an asymmetry that the structure's symmetry forbids. Where it makes a site's atoms differ, the largest is given. An NQR line leaves out the hyperfine field of that order, which would split it.", "The remaining notes are on the crystal's structure and ground state.", "In our tests on oxides, the gap in r²SCAN with a U missed measured ones by 0.5 eV on average, and was about as often too wide as too narrow.", "r²SCAN+U can choose the wrong magnetic order, or give one to a crystal that really has none."], "caution": "Some of these results are doubtful; see the notes after them.", "structure": {"cell": {"a": 14.175, "b": 6.21, "c": 7.23}, "sites": [["Zn", "4c", 0.2274, 0.25, 0.0742], ["V", "4a", 0, 0, 0], ["V", "4c", 0.1233, 0.25, 0.6463], ["P", "4c", 0.3066, 0.25, 0.6122], ["P", "4c", 0.4273, 0.25, 0.1291], ["O", "4c", -0.0007, 0.25, 0.5198], ["O", "4c", 0.0493, 0.25, 0.8682], ["O", "4c", 0.234, 0.25, 0.4553], ["O", "4c", 0.247, 0.25, 0.7937], ["O", "4c", 0.4737, 0.25, 0.3217], ["O", "8d", 0.1349, 0.5381, 0.1061], ["O", "8d", 0.1432, 0.5608, 0.6188]], "relaxed_in": "r²SCAN+U (U = 1 eV on V)", "starting_structure": "a calculated one from the Materials Project"}, "values": {"sites": {"Zn": {"Vzz_1e21_V_per_m2": 0.83, "asymmetry": 0.2, "isotope": "67Zn", "quadrupole_coupling_size_MHz": 2.44, "highest_NQR_line_MHz": 0.725}, "V1": {"Vzz_1e21_V_per_m2": 8.3, "asymmetry": 0.86, "Vzz_axis": "towards a neighbouring O", "isotope": "51V", "quadrupole_coupling_size_MHz": 10.4, "highest_NQR_line_MHz": 2.06}, "V2": {"Vzz_1e21_V_per_m2": -8.45, "asymmetry": 0.17, "Vzz_axis": "along a", "isotope": "51V", "quadrupole_coupling_size_MHz": 10.6, "highest_NQR_line_MHz": 2.27}, "P1": {"Vzz_1e21_V_per_m2": 1.77, "asymmetry": 0.62}, "P2": {"Vzz_1e21_V_per_m2": -2.82, "asymmetry": 0.2}, "O1": {"Vzz_1e21_V_per_m2": 9.62, "asymmetry": 0.1, "isotope": "17O", "quadrupole_coupling_size_MHz": 5.96, "highest_NQR_line_MHz": 1.78}, "O2": {"Vzz_1e21_V_per_m2": -2.01, "asymmetry": 0.22, "isotope": "17O", "quadrupole_coupling_size_MHz": 1.24, "highest_NQR_line_MHz": 0.369}, "O3": {"Vzz_1e21_V_per_m2": 8.14, "asymmetry": 0.9, "isotope": "17O", "quadrupole_coupling_size_MHz": 5.04, "highest_NQR_line_MHz": 1.35}, "O4": {"Vzz_1e21_V_per_m2": 10.2, "asymmetry": 0.7, "isotope": "17O", "quadrupole_coupling_size_MHz": 6.32, "highest_NQR_line_MHz": 1.76}, "O5": {"Vzz_1e21_V_per_m2": 8.67, "asymmetry": 0.86, "isotope": "17O", "quadrupole_coupling_size_MHz": 5.37, "highest_NQR_line_MHz": 1.45}, "O6": {"Vzz_1e21_V_per_m2": 8.86, "asymmetry": 0.96, "isotope": "17O", "quadrupole_coupling_size_MHz": 5.48, "highest_NQR_line_MHz": 1.46}, "O7": {"Vzz_1e21_V_per_m2": 7.46, "asymmetry": 0.87, "isotope": "17O", "quadrupole_coupling_size_MHz": 4.62, "highest_NQR_line_MHz": 1.25}}}, "ground_state": {"method": "r²SCAN+U", "program": "dft", "energy_above_hull_meV_per_atom": 56, "magnetic_order": "ferromagnetic", "kind_of_order_is_decided_in_this_method": false}, "notes_on_the_results": {"notes": ["By Löwdin's projections, V1's d orbitals hold 3.23 electrons, and dxy + dx²−y² − (dxz + dyz)/2 − dz² is +0.37, with z along the axis of Vzz; V2's d orbitals hold 3.21 electrons, and dxy + dx²−y² − (dxz + dyz)/2 − dz² is −0.55, with z along the axis of Vzz. These counts move charge from anions to cations, so they compare only between sites with like neighbours, and to about 0.03 electron. A positive imbalance makes Vzz more positive, but uneven p orbitals, which aren't counted, often outweigh it.", "Where the asymmetry is near 1, Vzz's sign and axis say little.", "The remaining notes are on the crystal's structure and ground state.", "The magnetic order is undecided, since the lowest states are too close to rank with confidence.", "The gap depends on the order: in r²SCAN+U and on the same k-points, another state, with opposed spins and no net moment, has a gap that is 0.17 eV wider.", "The electrons with a U may settle in several states, and this is the lowest that a search found in this cell."]}, "run_times": {"this_property": ["r²SCAN+U single point with electric field gradients (56 atoms, 64 k-points, spin-polarised): 2.5 min on 16 vCPUs (Intel Xeon).", "r²SCAN+U single point (56 atoms, 64 k-points, spin-polarised): 4.0 min on 16 vCPUs (Intel Xeon).", "Together these used 1.7 vCPU-hours."]}}